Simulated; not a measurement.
{"formula": "Mg3CrH7", "space_group": "Cmcm", "property": "Bader charges", "method": {"name": "r²SCAN, with Bader's analysis of the density", "program": "our DFT code", "known_error": "In our tests on over 100 crystals, our DFT code's and VASP's mean charges of an element differed by 0.01 e in the median, and by about 0.3 e at most, in perchlorates, where our DFT code's match a calculation with all the electrons."}, "notes": ["Sites are numbered by element in the order of the structure's list, and are given only where an element's atoms differ by 0.05 e or more.", "A Bader charge is not an oxidation state: in a salt it's usually smaller, and in an alloy it also counts how the atoms share the space.", "Our own script averages the atoms' charges, and gives any maximum of the density on a bond between two like atoms of a non-metal or metalloid to those atoms.", "Electrons between the atoms, as in an electride, count as an atom's unless the density has a maximum there.", "The remaining notes are on the crystal's structure and ground state.", "r²SCAN can give a metal moments that are too large, or that the real one lacks, and can choose the wrong order.", "r²SCAN puts the magnetic metals Cr, Fe and Co too low in energy beside many of their compounds, so this crystal's energy above the hull may be too high."], "structure": {"cell": {"a": 4.716, "b": 8.258, "c": 10.349}, "sites": [["Mg", "4c", 0, 0.0183, 0.25], ["Mg", "8f", 0, 0.337, 0.0671], ["Cr", "4a", 0, 0, 0], ["H", "4c", 0, 0.2948, 0.25], ["H", "8f", 0, 0.1638, 0.5971], ["H", "16h", 0.2427, 0.4272, 0.5969]], "relaxed_in": "r²SCAN", "starting_structure": "a guess, made by putting other elements into another crystal's structure, and relaxing or resizing it with learned potentials"}, "values": {"mean_charges_e": {"Mg": 1.65, "Cr": 0.36, "H": -0.76}, "charges_of_unlike_sites_e": {"H1": -0.86, "H2": -0.74, "H3": -0.75}, "mean_basin_volumes_Å3": {"Mg": 6.0, "Cr": 12.2, "H": 10.1}}, "ground_state": {"method": "r²SCAN", "program": "our DFT code", "energy_above_hull_meV_per_atom": 44, "magnetic_order": "ferromagnetic"}, "notes_on_the_results": {"notes": ["The remaining notes are on the crystal's structure and ground state.", "The crystal's relaxation began in space group P6_3/mmc with 22 atoms in the primitive cell, and didn't keep that symmetry."]}, "run_times": {"this_property": ["Our DFT code, r²SCAN single point with Bader charges (44 atoms, 216 k-points, spin-polarised): 2.0 min on 16 vCPUs (Intel Xeon)."]}}